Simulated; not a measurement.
{"material": "amorphous Si₇₈Zr₂₂ oxynitride with 35% N", "nominal_atomic_percent": {"N": 22.05, "O": 40.94, "Si": 28.87, "Zr": 8.14}, "how_its_cells_were_made": "The learned potential PET-MAD-S 1.6 cooled 6 melts of about 100 atoms (starting temperature 3900 to 4400 K) at 85 to 97 K/ps, with its pressure corrected to DFT's, to 45% of their starting temperature, and then to 300 K in a few ps. VASP, in r²SCAN+rVV10 without spin, then relaxed each glass's atoms and volume at 0 K. Springs kept the hot anions from pairing. So fast a quench leaves more disorder than a real glass has, and the composition may really crystallise or unmix.", "cell": "Number 4 of 6. One cell's values scatter about the glass's.", "atoms_in_the_cell": {"N": 22, "O": 41, "Si": 29, "Zr": 8}, "structure": {"method": "A learned potential's quench, last relaxed in r²SCAN+rVV10 by our DFT code.", "cubic_cell_side_angstrom": 10.895, "positions_angstrom": {"N": [[10.82, 6.93, 8.26], [6.51, 4.24, 7.8], [6.68, 8.67, 10.64], [6.11, 9.48, 2.68], [8.67, 8.85, 1.13], [6.67, 3.13, 5.44], [9.89, 9.01, 6.44], [4.81, 5.51, 9.65], [10.33, 1.03, 0.8], [8.16, 0.9, 6.89], [6.02, 2.79, 10.23], [4.16, 1.48, 0.73], [0.25, 5.35, 10.41], [4.69, 3.0, 3.04], [1.18, 3.09, 1.39], [2.79, 6.02, 8.29], [0.91, 9.6, 7.89], [0.12, 0.77, 5.97], [6.8, 7.04, 2.16], [10.57, 0.94, 8.63], [5.69, 5.44, 3.93], [2.63, 0.55, 9.56]], "O": [[1.43, 9.68, 5.09], [8.35, 10.17, 4.02], [0.92, 5.16, 6.5], [5.65, 10.7, 9.24], [9.41, 3.19, 2.3], [7.98, 6.6, 6.53], [10.61, 4.69, 4.24], [2.36, 3.76, 9.97], [4.01, 3.36, 8.17], [0.16, 1.55, 3.36], [9.19, 9.1, 9.16], [4.32, 3.87, 5.75], [0.61, 9.98, 10.45], [8.85, 4.83, 8.7], [0.04, 9.79, 2.32], [4.13, 9.69, 0.27], [9.71, 7.76, 3.45], [3.8, 6.86, 2.51], [6.59, 8.15, 5.24], [1.68, 5.77, 1.66], [5.56, 1.68, 7.2], [0.11, 7.73, 0.95], [9.62, 3.07, 6.75], [4.37, 8.3, 9.06], [3.82, 8.44, 4.83], [7.1, 1.1, 2.4], [7.01, 8.85, 7.69], [5.31, 6.81, 7.22], [2.33, 5.06, 4.09], [1.58, 7.49, 3.74], [1.36, 2.97, 5.3], [10.44, 3.02, 10.1], [6.79, 4.4, 1.41], [1.88, 7.54, 6.36], [8.29, 1.07, 9.9], [2.05, 0.15, 1.42], [9.93, 5.65, 1.84], [8.17, 5.08, 3.63], [8.77, 6.78, 10.15], [2.52, 1.11, 4.09], [6.24, 0.44, 4.85]], "Si": [[9.86, 1.5, 7.06], [3.2, 0.14, 0.24], [5.3, 3.88, 4.41], [5.21, 9.28, 10.02], [1.06, 1.49, 4.71], [10.4, 8.58, 8.02], [0.48, 10.63, 1.04], [10.68, 2.25, 1.95], [5.33, 3.38, 6.94], [6.84, 5.47, 2.68], [2.25, 8.3, 4.98], [8.38, 8.33, 10.43], [9.84, 1.5, 10.1], [6.92, 10.76, 3.45], [10.04, 8.48, 2.05], [1.1, 10.8, 9.07], [6.99, 8.57, 1.55], [1.39, 6.42, 7.39], [0.88, 3.76, 10.72], [3.41, 4.63, 9.1], [0.3, 6.15, 0.98], [4.35, 6.77, 8.55], [6.78, 1.48, 5.97], [9.57, 4.64, 3.02], [0.4, 10.02, 6.27], [1.12, 4.51, 5.03], [9.92, 5.89, 9.32], [2.41, 6.3, 3.0], [6.66, 7.57, 6.77]], "Zr": [[4.58, 1.68, 9.34], [6.71, 4.59, 9.83], [5.25, 7.63, 3.63], [7.65, 10.64, 8.49], [8.14, 4.49, 6.66], [8.64, 8.47, 4.91], [5.98, 2.43, 1.46], [2.93, 2.13, 2.43]]}}, "density": {"method": "The volume that VASP's r²SCAN+rVV10 gave after the learned potential's quench.", "known_error": "It was 4% from the measured density (root mean square) in 45 oxide glasses and dense films.", "g_per_cm3": 3.22}, "thermal_conductivity": {"method": "Calculated by the harmonic theory of Allen and Feldman, in r²SCAN+rVV10 without spin, by our plane-wave PAW DFT code. That relaxed the cell's atoms again at its volume, to 0.003 eV/Å, and found its force constants by perturbation theory, at 500 eV and Γ. They were interpolated to 4×4×4 wavevectors, with the long-ranged forces of the Born charges. A mode's diffusivity sums its couplings to the others by the heat flux, and we gave that sum's delta function a Gaussian's standard deviation of 1.5 meV, which is four spacings of the lower half of the modes. The modes have Bose–Einstein statistics, and the structure is frozen at every temperature. Anharmonicity, the long free paths of sound waves, any electrons' heat and a film's interfaces are left out.", "known_error": "It usually reads low, and it failed its check on films. For about 55 bulk oxide glasses at room temperature, it gave a median 0.8 of the measured value, and 0.65 to 1.1 for eight in ten. About a quarter of those were measured as diffusivities, which we multiplied by our own heat capacities. For 19 oxide and nitride films the median was 0.8 too, but that range was 0.5 to 1.6, and it predicted the changes between one laboratory's films no better than assuming none. In–Zn and In–Ga–Zn oxides read 0.45 to 0.75, and no oxide of Hf or Zr could be checked. Other temperatures are nearly unchecked, and the cold values can be much lower still, as Si₃N₄'s was at 100 K.", "at_300_k_w_per_m_k": 0.833, "along_x_y_and_z_at_300_k_w_per_m_k": [0.784, 0.857, 0.858], "by_temperature_w_per_m_k": {"100 K": 0.378, "150 K": 0.546, "200 K": 0.669, "250 K": 0.762, "300 K": 0.833, "400 K": 0.933, "500 K": 0.995, "600 K": 1.04}}, "dielectric_response": {"method": "Perturbation theory in r²SCAN+rVV10 by our DFT code, on a shifted 2×2×2 mesh, with the ions' part from the harmonic modes at Γ. One soft mode can dominate that part in a cell.", "known_error": "These weren't themselves checked against measurements. In 356 oxide cells both constants were a median 2% above those of a method in VASP, whose static constant erred by about 25% against measured oxides. That one was 1.6 to 1.8 times too high for five of nine films with much La or Zr, and only 0.4 to 0.6 of the four highest measured constants, those of Nb₂O₅, SrTa₂O₆, LaLuO₃ and a bismuth borate.", "electronic_dielectric_constant": 3.36, "static_dielectric_constant": 8.62, "mean_born_charges_e": {"N": -2.36, "O": -1.94, "Si": 3.32, "Zr": 4.38}}, "run_times": ["r²SCAN+rVV10 relaxation, perturbation theory with a field and Allen–Feldman sums in our DFT code (100 atoms): 437 s on 16 vCPUs (AMD EPYC)."]}